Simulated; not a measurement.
{"formula": "Cr23C6", "space_group": "Fm-3m", "property": "relaxed structure and ground state", "method": {"name": "rev-vdW-DF2", "program": "VASP 6.6.1", "in_general": "The crystal is relaxed with density functional theory in VASP, a plane-wave PAW code, using rev-vdW-DF2, a nonlocal van der Waals functional, with spin. DFT starts from a learned potential's guess (PET-MAD or PET-OMat) where that lies near the starting structure, and from the starting structure too where the guess goes far. A few collinear magnetic orders are tried wherever a moment survives, and the relaxation keeps the starting symmetry unless such an order lowers it. All this is at 0 K, for perfectly ordered crystals, without zero-point energy, spin–orbit coupling or a Hubbard U. VASP gives the energies, forces and stresses, and our own optimiser moves the atoms and the cell, with the stress corrected for the finite cutoff."}, "values": {"volume_Å3_per_atom": 9.96, "density_g_per_cm3": 7.29, "formation_energy_eV_per_atom": -0.114, "band_gap_eV": 0.0, "magnetic_order": "none"}, "structure": {"cell": {"a": 10.495}, "sites": [["Cr", "4a", 0, 0, 0], ["Cr", "8c", 0.25, 0.25, 0.25], ["Cr", "32f", 0.3811, 0.3811, 0.3811], ["Cr", "48h", 0, 0.1698, 0.1698], ["C", "24e", 0.2768, 0, 0]], "relaxed_in": "rev-vdW-DF2", "starting_structure": "a measured one from the Crystallography Open Database", "before_relaxation": {"space_group": "Fm-3m", "cell": {"a": 10.65}, "sites": [["Cr", "4a", 0, 0, 0], ["Cr", "8c", 0.25, 0.25, 0.25], ["Cr", "32f", 0.3809, 0.3809, 0.3809], ["Cr", "48h", 0, 0.1699, 0.1699], ["C", "24e", 0.2765, 0, 0]]}}, "measured": ["Measured at an unlisted temperature: a = 10.650 Å (Bowman et al., Acta Crystallographica B 28, 3102, 1972; COD 2107332). The relaxed volume is 4.3% smaller. In the measured cell, the relaxed fractional coordinates put every atom within 0.01 Å of its measured place."], "notes_on_the_results": {"notes": ["Relaxed Cr₂₃C₆: space group Fm-3m, 29 atoms in the primitive cell, 9.96 Å³ per atom, 7.29 g/cm³", "Neighbours: Cr1 has 12 Cr at 2.52 Å [cuboctahedron]. Cr2 has 16 Cr (4 at 2.38 and 12 at 2.88 Å). Cr3 has 3 C at 2.08 Å and 10 Cr (1 at 2.38, 3 at 2.50 and 6 at 2.60 Å). Cr4 has 2 C at 2.11 Å (154° apart) and 12 Cr at 2.38 to 2.88 Å. C has 8 Cr (4 at 2.08 and 4 at 2.11 Å) [CCr₈ square antiprism].", "Formation energy: −0.114 eV per atom, from antiferromagnetic bcc Cr (space group Im-3m) and graphite (space group P6_3/mmc).", "Magnetism: no moments. No lower state came from starting with parallel or opposed spins.", "Band gap (rev-vdW-DF2): none, so it is a metal. The density of states at the Fermi level, averaged over about 0.1 eV, is 0.68 per eV per atom."]}, "run_times": {"this_calculation": ["The learned potential PET-OMat, first guess at the structure, which DFT may not use (29 atoms): 7 s on 4 vCPUs (Intel Xeon).", "VASP, rev-vdW-DF2 single point, 17 runs: from 2.5 min (29 atoms, 5×5×5 k-mesh, light settings) to 54 min (58 atoms, 54 k-points, spin-polarised, light settings) on 32 vCPUs, summing to 3.0 h.", "The learned potential PET-OMat, finite-difference Hessian to precondition DFT's relaxation, 3 runs (29 atoms): 10 to 13 s each on 4 vCPUs (AMD EPYC), summing to 36 s.", "VASP, rev-vdW-DF2 relaxation, 3 runs (29 atoms, 4×4×4 k-mesh): from 7.8 min (3 steps) to 52 min (spin-polarised, 7 steps) on 32 vCPUs (AMD EPYC), summing to 1.8 h.", "VASP, rev-vdW-DF2 single point with band energies (29 atoms, 6×6×6 k-mesh, bands at 32 k-points): 9.7 min on 32 vCPUs (AMD EPYC).", "Together these used 160 vCPU-hours."]}}